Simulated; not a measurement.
{"formula": "Co3AsO8", "space_group": "C2/m", "property": "a calculation that gave no result", "of": {"calculation": "spin-polarised G₀W₀", "settings": {"start": "r²SCAN"}}, "method": {"name": "spin-polarised G₀W₀, for the crystal as relaxed in r²SCAN+U (U = 2.3 eV on Co)", "program": "VASP 6.6.1"}, "notes": ["The remaining notes are on the crystal's structure and ground state.", "In our tests on oxides, the gap in r²SCAN with a U missed measured ones by 0.5 eV on average, and was about as often too wide as too narrow.", "r²SCAN+U can choose the wrong magnetic order, or give one to a crystal that really has none.", "With a U, an order of the d orbitals can distort a crystal far more than it really does."], "structure": {"cell": {"a": 9.64, "b": 5.616, "c": 5.621, "beta": 125.65}, "sites": [["Co", "2a", 0, 0, 0], ["Co", "4e", 0.25, 0.25, 0], ["As", "2c", 0, 0, 0.5], ["O", "4i", 0.2351, 0, 0.7544], ["O", "4i", 0.2412, 0, 0.2043], ["O", "8j", 0.012, 0.2224, 0.7547]], "relaxed_in": "r²SCAN+U (U = 2.3 eV on Co)", "starting_structure": "a calculated one, made by putting other elements into a structure from the Materials Project or the Crystallography Open Database and relaxing it with the learned potential PET-OMat"}, "ground_state": {"method": "r²SCAN+U", "program": "our DFT code", "energy_above_hull_meV_per_atom": 139, "magnetic_order": "antiferromagnetic"}, "notes_on_the_results": {"notes": ["The electrons did not reach self-consistency.", "The remaining notes are on the crystal's structure and ground state.", "The crystal's relaxation began in space group R-3m with 12 atoms in the primitive cell, and didn't keep that symmetry."]}, "run_times": {"this_calculation": ["VASP, ground state for G₀W₀, with its SCF unconverged (24 atoms, 2 k-points): 15 min on 16 vCPUs (AMD EPYC)."]}}